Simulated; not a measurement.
{"formula": "RuZnP", "space_group": "Pnma", "property": "optical response and colour of a metal", "method": {"name": "r²SCAN", "program": "dft", "known_error": "In our tests on 21 metals, its reflectance near 633 nm missed the measured one by 4 percentage points in the median, but by 19 to 28 in copper, TiN and AuAl₂, and in an earlier test by 38 in VN."}, "notes": ["The spectrum is that of independent particles, without local fields or spin–orbit coupling. The free electrons' damping isn't calculated, but taken as 0.1 eV. The transitions between bands are smeared by 0.1 eV, and their lifetimes, which would smooth peaks and dips, are left out.", "A reflectance is a flat surface's at normal incidence, and the colour is that of its mirror reflection in daylight. They and ε are means over polarisations. The film is free-standing and has that mean ε, and the sunlight is AM1.5G. The sphere is far smaller than the wavelength, and a value for a range is a mean over photon energy. The dip is the lowest clear local minimum from 390 to 750 nm, and its place is only rough.", "The lowest plasmon is taken as the first energy at which ε₁ rises through zero with an ε₂ under 2, or under 5 if that zero is sharp. The strongest peak of energy loss can lie far higher. Over 8 eV ε₁ often grazes zero, so the plasmon can be many eV wide, and another zero could have counted. Its energy hasn't been tested against measurement."], "values": {"unscreened_plasma_energy_of_free_electrons_eV": 3.92, "least_unscreened_plasma_energy_over_polarisations_eV": 2.78, "polarisation_of_plasmon_and_onset": "along b", "lowest_plasmon_eV": 20.32, "interband_onset_eV": null, "reflectance_percent": {"450 nm": 47, "550 nm": 48, "633 nm": 45, "650 nm": 45}, "permittivity_at_633_nm": {"ε1": 9.5, "ε2": 16}, "dip_in_reflectance": {"wavelength_nm": 630, "reflectance_percent": 45}, "interband_ε2": {"0.5 eV": 30, "0.75 eV": 14, "1 eV": 11, "1.25 eV": 14, "1.5 eV": 19, "2 eV": 16, "3 eV": 16, "5 eV": 11}, "colour_CIELAB": {"L*": 74, "a*": -3, "b*": 0, "C*": 3}, "sunlight_absorbed_by_an_opaque_piece_percent": 51, "daylight_through_a_10_nm_film_percent": 23, "width_of_hyperbolic_range_eV": 0.0, "absorption_of_a_small_sphere_in_water_um2_per_um3": {"400 to 700 nm": 9.9, "700 to 1350 nm": 4.9}, "mean_interband_ε2_from_800_to_2500_nm": 16}, "structure": {"cell": {"a": 6.347, "b": 3.9, "c": 6.792}, "sites": [["Ru", "4c", 0.1636, 0.25, 0.0195], ["Zn", "4c", 0.0504, 0.25, 0.6262], ["P", "4c", 0.315, 0.25, 0.3404]], "relaxed_in": "r²SCAN", "starting_structure": "a calculated one from the Alexandria database"}, "ground_state": {"method": "r²SCAN", "program": "dft", "energy_above_hull_meV_per_atom": 57, "magnetic_order": "none"}, "notes_on_the_results": {"notes": ["The free electrons' plasma energy is 3.92 eV (2.8 along a, 5.4 along b and 3.0 along c). The plasmon is given for light polarised along b, where the crystal conducts best. That polarisation's ε₁ first rises through zero at 1.08 eV, but with an ε₂ of 14 that is too damped to count as a plasmon. The lowest zero that is sharp, or has little loss, is the plasmon at 20.32 eV.", "Up to 8 eV, the mean ε₂ of the transitions between bands has local peaks of 20 at 1.6 eV and 21 at 2.4 eV. For light polarised along b, the ε₂ of the transitions between bands is already over 1 at 0.3 eV, the lowest energy that is looked at, so no onset is given. A clear window, in which it stays under 1 just above the plasmon, is looked for only where the plasmon lies under 5 eV.", "At 633 nm, by axis, ε is 11 + 8.9i along a, 8.4 + 17i along b and 8.8 + 24i along c. Depending on the polarisation, it reflects 36% along a, 45% along b and 52% along c, a contrast of 16 points.", "Between 0.5 and 5 eV, a small sphere of it in water absorbs with its most prominent peak at 0.91 eV, where its cross-section for each volume is 5.5 μm² per μm³ and ε is 2.2 + 8.7i for the polarisation that absorbs most. By 5 eV that cross-section has risen further, to 43. The sphere's plasmon needs ε₁ near −3.5 and a small ε₂.", "From 3.18 eV to 4.96 eV, ε₁ is negative for one polarisation and positive for another, and that is the widest of several such stretches. But to count as hyperbolic it has to be larger in size than ε₂ in both, and no such range is 0.05 eV wide. Within that stretch it comes nearest at 4.59 eV, where ε is 3.9 + 15i along a, 1.0 + 9.2i along b and −2.6 + 10i along c."]}, "run_times": {"this_property": ["r²SCAN single point with independent-particle optics (12 atoms, 360 k-points, 180-point k-mesh for the optics, 141 bands, k·p interpolation between the k-points): 94 s on 4 vCPUs (AMD EPYC)."]}}